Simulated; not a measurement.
{"formula": "CdC2H3PO3·H2O", "space_group": "Pmn2_1", "property": "electronic permittivity and Born charges", "method": {"name": "HSE06 perturbation theory, with the ions held, on the structure from r²SCAN+rVV10", "program": "dft", "known_error": "In our tests of HSE06 on 19 crystals without moments, the electronic permittivity was typically 2% from the measured one, and at worst 35% too low, but no tested crystal was molecular or hydrogen-bonded."}, "notes": ["The indices and the reflectance, at normal incidence, hold well below the gap and above the vibrations, and the polarisability is by Clausius and Mossotti's relation. A single permittivity is a mean over directions, and the single index and the reflectance follow from the mean electronic permittivity. The principal indices are listed lowest first, and the birefringence is their spread.", "Tensors have x along a and y in the plane of a and b, and a Born tensor is that of the atom at its site's listed position, with a row for each direction of the field. An element's sites are numbered in the structure's order.", "The structure's stability wasn't tested in HSE06.", "The remaining notes are on the crystal's structure and ground state.", "The gap in r²SCAN+rVV10 is typically 20 to 30% too narrow, by our tests."], "caution": "The crystal's structure or ground state is in some doubt; see the notes after the results.", "values": {"electronic_permittivity": 2.72, "refractive_index": 1.65, "principal_refractive_indices": [1.592, 1.66, 1.692], "birefringence": 0.1, "reflectance_below_the_gap": 0.06, "electronic_polarisability_Å3_per_formula_unit": 11.3, "electronic_permittivity_tensor": [[2.53, 0, 0], [0, 2.75, 0], [0, 0, 2.86]], "born_charges_e": [{"site": "Cd", "mean": 2.41, "tensor": [[2.42, 0, 0], [0, 2.27, 0.06], [0, -0.03, 2.52]]}, {"site": "H1", "mean": 0.1, "tensor": [[0.22, 0, 0], [0, -0.01, -0.05], [0, -0.04, 0.1]]}, {"site": "H2", "mean": 0.09, "tensor": [[0.15, 0, 0], [0, 0.09, 0.02], [0, 0.1, 0.02]]}, {"site": "H3", "mean": 0.09, "tensor": [[0.23, 0, 0], [0, 0, 0.03], [0, 0.12, 0.04]]}, {"site": "H4", "mean": 0.6, "tensor": [[0.7, -0.08, -0.27], [-0.02, 0.4, 0.01], [-0.29, 0.13, 0.71]]}, {"site": "C1", "mean": -0.06, "tensor": [[-0.24, 0, 0], [0, -0.07, 0.11], [0, -0.04, 0.13]]}, {"site": "C2", "mean": -0.53, "tensor": [[-0.56, 0, 0], [0, -0.56, -0.14], [0, -0.27, -0.46]]}, {"site": "P", "mean": 3.15, "tensor": [[3.17, 0, 0], [0, 3.07, 0.23], [0, 0.51, 3.22]]}, {"site": "O1", "mean": -1.11, "tensor": [[-1.18, 0, 0], [0, -1.01, 0.23], [0, 0.09, -1.15]]}, {"site": "O2", "mean": -1.65, "tensor": [[-1.19, 0, 0], [0, -1.51, 0.67], [0, 0.62, -2.27]]}, {"site": "O3", "mean": -1.85, "tensor": [[-2.21, -0.38, -0.35], [-0.39, -1.54, -0.29], [-0.4, -0.33, -1.79]]}]}, "structure": {"cell": {"a": 5.8, "b": 8.842, "c": 5.05}, "sites": [["Cd", "2a", 0, 0.039, 0], ["H", "2a", 0, 0.407, 0.2966], ["H", "2a", 0, 0.5965, 0.1406], ["H", "2a", 0, 0.5283, 0.7352], ["H", "4b", 0.1333, 0.2013, 0.5482], ["C", "2a", 0, 0.5289, 0.3195], ["C", "2a", 0, 0.5958, 0.5556], ["P", "2a", 0, 0.7972, 0.5768], ["O", "2a", 0, 0.2094, 0.6662], ["O", "2a", 0, 0.8567, 0.2966], ["O", "4b", 0.2129, 0.8517, 0.7371]], "relaxed_in": "r²SCAN+rVV10", "starting_structure": "a measured one from the Crystallography Open Database"}, "ground_state": {"method": "r²SCAN+rVV10", "program": "dft", "energy_above_hull_meV_per_atom": 140, "magnetic_order": "none"}, "notes_on_the_results": {"notes": ["Light that passes straight through the layers has indices of 1.592 and 1.692, which differ by 0.100.", "The remaining notes are on the crystal's structure and ground state.", "The crystal's relaxation moved far from the starting structure.", "Its volume ends 10% smaller and its cell's b ends 10% shorter than in the measured structure from which it began. The calculation leaves out thermal and zero-point expansion."]}, "run_times": {"this_property": ["HSE06 single point (26 atoms, 12 k-points): 11 s on 16 vCPUs (AMD EPYC).", "HSE06 DFPT permittivity and Born charges with their ground state (26 atoms, 12 k-points, further k-points of its own for the field's response): 46 s on 16 vCPUs (AMD EPYC).", "Together these used 15 vCPU-minutes."]}}